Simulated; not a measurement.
{"formula": "AgCoO2", "space_group": "P6_3/mmc", "property": "electronic permittivity and Born charges", "method": {"name": "HSE06 perturbation theory, with the ions held, on the structure from r²SCAN+U (U = 2.3 eV on Co)", "program": "dft", "known_error": "In our tests of HSE06 on 19 crystals without moments, the electronic permittivity was typically 2% from the measured one, and at worst 35% too low."}, "notes": ["The indices and the reflectance, at normal incidence, hold well below the gap and above the vibrations, and the polarisability is by Clausius and Mossotti's relation. A single permittivity is a mean over directions, and the single index and the reflectance follow from the mean electronic permittivity. The principal indices are listed lowest first, and the birefringence is their spread.", "Tensors have x along a and y in the plane of a and b, and a Born tensor is that of the atom at its site's listed position, with a row for each direction of the field. An element's sites are numbered in the structure's order.", "The structure's stability wasn't tested in HSE06.", "The remaining notes are on the crystal's structure and ground state.", "r²SCAN+U puts Cu's and Ag's filled d levels too high, so such a compound's gap is typically 0.8 to 1.5 eV too narrow, and can close."], "values": {"electronic_permittivity": 7.14, "refractive_index": 2.67, "principal_refractive_indices": [2.537, 2.737, 2.737], "birefringence": 0.2, "reflectance_below_the_gap": 0.207, "electronic_polarisability_Å3_per_formula_unit": 6.99, "electronic_permittivity_tensor": [[7.49, 0, 0], [0, 7.49, 0], [0, 0, 6.43]], "born_charges_e": [{"site": "Ag1", "mean": 1.2, "tensor": [[0.78, 0, 0], [0, 0.78, 0], [0, 0, 2.04]]}, {"site": "Ag2", "mean": 1.2, "tensor": [[0.78, 0, 0], [0, 0.78, 0], [0, 0, 2.04]]}, {"site": "Co", "mean": 2.47, "tensor": [[3.18, 0, 0], [0, 3.18, 0], [0, 0, 1.04]]}, {"site": "O1", "mean": -1.83, "tensor": [[-1.98, 0, 0], [0, -1.98, 0], [0, 0, -1.54]]}, {"site": "O2", "mean": -1.83, "tensor": [[-1.98, 0, 0], [0, -1.98, 0], [0, 0, -1.54]]}]}, "structure": {"cell": {"a": 2.867, "c": 24.508}, "sites": [["Ag", "2a", 0, 0, 0], ["Ag", "2c", "1/3", "2/3", 0.25], ["Co", "4f", "1/3", "2/3", 0.625], ["O", "4e", 0, 0, 0.0858], ["O", "4f", "1/3", "2/3", 0.1642]], "relaxed_in": "r²SCAN+U (U = 2.3 eV on Co)", "starting_structure": "a calculated one from the Materials Project"}, "ground_state": {"method": "r²SCAN+U", "program": "dft", "energy_above_hull_meV_per_atom": 0, "magnetic_order": "none"}, "run_times": {"this_property": ["HSE06 single point (16 atoms, 36 k-points): 6 s on 16 vCPUs (AMD EPYC).", "HSE06 DFPT permittivity and Born charges with their ground state (16 atoms, 36 k-points, further k-points of its own for the field's response): 60 s on 16 vCPUs (Intel Xeon).", "Together these used 18 vCPU-minutes."]}}